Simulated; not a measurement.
{"formula": "YFeRhGe2", "space_group": "I-4m2", "property": "plasma frequency and Fermi velocity", "method": {"name": "r²SCAN", "program": "The DFT code and BoltzTraP2 26.3.1", "known_error": "In our tests on 28 metals, its plasma frequencies missed the measured ones by 13% in the median and were mostly too high, most of all in the magnets Fe and FeSn, at 1.7 and 2.6 times the measured."}, "notes": ["BoltzTraP2 interpolated the bands from 522 irreducible k-points. The sums over the Fermi surface are at 300 K, without spin–orbit coupling, averaged over magnetic domains. The plasma frequency is Drude's, unscreened. All electrons are taken to have one mean free path λ, which isn't calculated. Correlations that make electrons heavier are left out.", "These are the figures of the magnetic order that is given, and can change much with that order.", "The remaining notes are on the crystal's structure and ground state.", "r²SCAN puts the magnetic metals Cr, Fe and Co too low in energy beside many of their compounds, so one that has been made can seem unstable, most of all where that element is among its competing phases.", "r²SCAN can give a metal moments that are too large, or that the real one lacks, and can choose the wrong order."], "caution": "The crystal's structure or ground state is in some doubt; see the notes after the results.", "structure": {"cell": {"a": 4.051, "c": 10.496}, "sites": [["Y", "2a", 0, 0, 0], ["Fe", "2c", 0, 0.5, 0.25], ["Rh", "2d", 0, 0.5, 0.75], ["Ge", "4e", 0, 0, 0.3807]], "relaxed_in": "r²SCAN", "starting_structure": "a calculated one from the Open Quantum Materials Database"}, "values": {"plasma_frequency_eV": 1.92, "rms_fermi_velocity_1e5_m_per_s": 2.7, "resistivity_times_mean_free_path_1e-16_ohm_m2": 38.6, "lowest_plasma_frequency_eV": 1.78, "highest_plasma_frequency_eV": 2.17, "resistivity_times_mean_free_path_along_best_axis_1e-16_ohm_m2": 29.0, "resistivity_times_mean_free_path_along_worst_axis_1e-16_ohm_m2": 46.3}, "ground_state": {"method": "r²SCAN", "program": "dft", "energy_above_hull_meV_per_atom": 48, "magnetic_order": "antiferromagnetic"}, "notes_on_the_results": {"notes": ["The plasma frequency is 1.78 eV in the ab plane and 2.17 along c, with a root mean square of 1.92. On their own k-mesh, these sums have 0.33 states per eV and atom at the Fermi level.", "The resistivity times λ is 46.3 × 10⁻¹⁶ Ω m² in the ab plane and 29.0 along c, with a harmonic mean of 38.6.", "The remaining notes are on the crystal's structure and ground state.", "In its magnetic order, a distortion strains the crystal by up to 1.0%, which is averaged out in the structure that is given."]}, "run_times": {"this_property": ["r²SCAN single point with band energies, 5 runs (10 atoms, 576 k-points, spin-polarised): from 40 s (bands at 84 k-points) to 76 s (bands at 522 k-points) on 16 vCPUs (AMD EPYC), summing to 4.6 min.", "BoltzTraP2, band interpolation and Boltzmann transport, 3 runs (10 atoms, 12 bands): from 4 s (84 irreducible k-points) to 5 s (207 irreducible k-points) on 4 vCPUs (AMD EPYC), summing to 13 s.", "Together these used 75 vCPU-minutes."]}}